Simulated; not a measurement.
{"formula": "NiFe2O4", "space_group": "Imma", "property": "relaxed structure and ground state", "method": {"name": "r²SCAN", "program": "ABINIT 10.8.3", "in_general": "The crystal is relaxed with density functional theory in ABINIT, a plane-wave PAW code, using r²SCAN, a meta-GGA functional, with spin. DFT starts from a learned potential's guess (PET-MAD or PET-OMat) where that lies near the starting structure, and from the starting structure too where the guess goes far. A few collinear magnetic orders are tried wherever a moment survives, and the relaxation keeps the starting symmetry unless such an order lowers it. All this is at 0 K, for perfectly ordered crystals, without zero-point energy, spin–orbit coupling, a Hubbard U or long-range dispersion forces. ABINIT's PAW files are the JTH set, which was made with PBE.", "caveats": ["With this program's PAW files, the formation energies of some oxides, nitrides and fluorides lay 0.04 to 0.07 eV per atom from another program's in tests.", "The real crystal is a cubic inverse spinel, with Ni and Fe mixed on the octahedral sites. This is an ordered model of it, in Imma, whose a and b axes lie at 45° to the cube's."]}, "values": {"volume_Å3_per_atom": 10.24, "density_g_per_cm3": 5.43, "formation_energy_eV_per_atom": -1.575, "band_gap_eV": 0.69, "least_direct_gap_eV": 0.92, "magnetic_order": "ferrimagnetic", "net_spin_moment_μB_per_formula_unit": 2.0, "largest_atomic_spin_moment_μB": 3.81}, "structure": {"cell": {"a": 5.889, "b": 5.888, "c": 8.268}, "sites": [["Ni", "4a", 0, 0, 0], ["Fe", "4c", 0.25, 0.25, 0.25], ["Fe", "4e", 0, 0.25, 0.6223], ["O", "8h", 0, 0.0136, 0.2479], ["O", "8i", 0.2402, 0.25, 0.0083]], "relaxed_in": "r²SCAN", "starting_structure": "a calculated one from the Materials Project", "before_relaxation": {"space_group": "Imma", "cell": {"a": 5.878, "b": 5.881, "c": 8.26}, "sites": [["Ni", "4a", 0, 0, 0], ["Fe", "4c", 0.25, 0.25, 0.25], ["Fe", "4e", 0, 0.25, 0.6225], ["O", "8h", 0, 0.0135, 0.2477], ["O", "8i", 0.2404, 0.25, 0.0084]]}}, "notes_on_the_results": {"notes": ["Relaxed NiFe₂O₄: space group Imma, 14 atoms in the primitive cell, 10.24 Å³ per atom, 5.43 g/cm³", "Neighbours: Ni has 6 O (4 at 2.04 and 2 at 2.05 Å) [NiO₆ octahedron, angles 86 to 94°]. Fe1 has 6 O (2 at 2.00 and 4 at 2.03 Å) [FeO₆ octahedron, angles 87 to 93°]. Fe2 has 4 O (2 at 1.87 and 2 at 1.89 Å) [FeO₄ tetrahedron]. O1 has 3 Fe (1 at 1.89 and 2 at 2.03 Å) and 1 Ni at 2.05 Å. O2 has 2 Fe at 1.87 and 2.00 Å and 2 Ni at 2.04 Å. The shortest Ni–Fe distance is 2.93 Å, Ni–Ni 2.94 Å and Fe–Fe 2.94 Å.", "Formation energy: −1.575 eV per atom, from ferromagnetic fcc Ni (space group Fm-3m), ferromagnetic bcc Fe (space group Im-3m) and O₂ molecules.", "Magnetism: ferrimagnetic, with a net moment of 2.00 μB per formula unit (μ₀M = 0.325 T). Spins are parallel out to 2.94 Å, and opposed in all of the Fe1–Fe2 pairs at 3.41 Å and in all of the Fe2–Ni pairs at 3.45 Å. The moments within atomic spheres, whose radii are about 0.4 of each atom's shortest bond and so grow with it, are Ni 1.55, Fe1 3.81, Fe2 −3.51, O1 0.11, O2 0.04 μB.", "This is the lowest state found from 16 collinear starts (two more did not converge). On the structure relaxed from parallel spins, rougher runs with fewer k-points give the states these energies in meV per Ni or Fe atom, by the share of pairs that are opposed: this order (none of Ni–Ni at 2.94 Å, none of Fe1–Ni at 2.95 Å and all of Fe1–Fe2 at 3.43 Å), −183; all of Ni–Ni at 2.94 Å, half of Fe1–Ni at 2.95 Å and all of Fe1–Fe2 at 3.43 Å, −127; none of Ni–Ni at 2.94 Å, half of Fe1–Ni at 2.95 Å and half of Fe1–Fe2 at 3.43 Å, −93; Fe opposed to Ni (none of Ni–Ni at 2.94 Å, all of Fe1–Ni at 2.95 Å and none of Fe1–Fe2 at 3.43 Å), 0. With each relaxed and with the full k-points, this state lies 200 meV per Ni or Fe atom below the state that parallel spins led to. Some spins of a parallel start turned over by themselves, so there is no relaxed parallel state to compare with. The list leaves out further states, from −74 up.", "Band gap (r²SCAN): 0.69 eV, from the top of the valence bands at Γ in the majority spin to the bottom of the conduction bands at Γ in the other. The least direct gap within one spin is 0.92 eV, at the zone-boundary point k = (0, 0, 1). Here k is in the reciprocal axes of the conventional cell."]}, "run_times": {"this_calculation": ["ABINIT, r²SCAN single point, 21 runs: from 4.6 min (14 atoms, 4×4×4 k-mesh, light settings) to 4.8 h (28 atoms, 36 k-points, spin-polarised, light settings) on 16 vCPUs (AMD EPYC), summing to 12 h.", "The learned potential PET-OMat, finite-difference Hessian to precondition DFT's relaxation, 2 runs (14 atoms): 11 to 12 s each on 4 vCPUs.", "ABINIT, r²SCAN relaxation, 2 runs (14 atoms, 4×4×4 k-mesh, spin-polarised): 52 min (4 steps) and 61 min (5 steps) on 16 vCPUs (AMD EPYC).", "ABINIT, r²SCAN single point, with its SCF unconverged, 4 runs (14 atoms, 4×4×4 k-mesh, spin-polarised, light settings): 2.6 to 3.9 h each on 16 vCPUs (AMD EPYC), summing to 13 h.", "ABINIT, check of an input that wasn't run, unfinished, 2 runs: 1 s each on 16 vCPUs (AMD EPYC).", "ABINIT, r²SCAN single point with band energies (14 atoms, 5×5×5 k-mesh, bands at 170 k-points, spin-polarised): 2.2 h on 16 vCPUs (AMD EPYC).", "Together these used 467 vCPU-hours."]}}